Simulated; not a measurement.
{"fragment": "OH", "formula": "HO", "covered_by": "(CH3)3CN*, 5 in the cell, or 3.0 a nm²", "face": "Mo(321)", "about": "Part of a network of reactions for the thermal atomic layer deposition of Mo on itself. The slab was cut from the crystal at rev-vdW-DF2's lattice (a = 3.149 Å), and is 8.2 Å thick, with its lowest 45% of atoms held. It has narrow (110) terraces, between close-packed steps. In rev-vdW-DF2's tests of this slab with Cl, CO and an adatom, a finer k-mesh than the energies' moved an energy of adsorption by up to 0.02 eV (0.9%), a wider cell (where the site was the same) by 0.010 eV (0.5%), and more held layers by 0.007 eV (0.4%), where the percentages are of those energies' mean size.", "method": "Plane-wave PAW DFT in our DFT code. rev-vdW-DF2 made the structures and vibrations, from starts that learned potentials proposed, and r²SCAN+rVV10, optB88-vdW and RPBE are single points on those structures. optB88-vdW is close kin to rev-vdW-DF2, so their agreement shows little. RPBE has no dispersion, so it binds large fragments too weakly, to the slab and to each other. A star marks what is adsorbed. Energies are electronic, with no zero-point energy unless they say so. PET-MAD ran with D3 dispersion. The slab is Mo99, with its lowest 45 atoms held, in a cell of 1.67 nm² by 27.5 Å, with a dipole correction. Its k-mesh is 2×2 shifted for structures and 2×2 shifted for energies, which are extrapolated from a Gaussian smearing of 0.2 eV. Each energy had a search for lower electronic states. rev-vdW-DF2's also tested for a magnet, and the other methods have spin only where it found one. In a bond or a structure the slab's atoms are marked (s) and the layer's (l), and z is from the slab's highest atom under the layer alone. Atoms count as bonded within 1.22 times the sum of their covalent radii plus 0.1 Å, and hollows of different stacking aren't told apart. Wavenumbers are with the slab held still, so by the reduced mass the stretch of a bond to one of its atoms is too low, by up to about half where that atom is much the lighter. The layer is held still too, so the stretch of a heavy atom's bond to one of its light atoms can be several times too low. The layer's copies are spectators, and whatever the equation names is added to them. Every structure has that same count, which stay whole on the slab but are arranged anew, and its energy is taken against the layer alone, as its own search arranged it, which needn't be the lowest way. What is added can squeeze the spectators into the rest of a small cell, which can cost more than on a wide face at this coverage. Only a metal atom that is added, bare or in a complex, may bond to spectators, and not if one of its ligands is their like. Any other bond to one counts as another species, and so as another step. Whether such a layer would form, or last at a process's temperature, isn't tested here.", "the_layer_alone_in_rev-vdW-DF2": {"copies_by_their_bonds": {"N to 3 Mo": 4, "N to 2 Mo": 1}}, "known_errors": ["Against 9 binding energies of H, O and small molecules on Ru, Rh and Ir, derived from measurements, the mean absolute error was 0.33 eV (29% of the mean size) in rev-vdW-DF2, 0.49 (43%) in r²SCAN+rVV10, 0.33 (29%) in optB88-vdW and 0.29 (25%) in RPBE. In rev-vdW-DF2, all of them were too strong. RPBE's error is mostly that of NH₃ and two alkanes, which it binds too weakly or not at all. In rev-vdW-DF2, 7 differences between them of over 0.2 eV (0.61 on average) were 25% off, and 100% had the right sign. So rev-vdW-DF2 missed our pass mark (0.2 eV and 25%, with differences under 50% off and 85% right in sign). Trends between faces are barely tested. No measured case had a halogen, a precursor or a large ligand, or was on Mo or a compound.", "That check is of clean faces. Among spectators only two values were checked, water's binding among O on Ru and CO's barrier to burning among O on Rh (with 0.44 of a layer, against the measured 0.5), and the mean absolute error was 0.18 eV (20% of the mean size) in rev-vdW-DF2, 0.33 (37%) in r²SCAN+rVV10, 0.18 (21%) in optB88-vdW and 0.27 (30%) in RPBE. These are too few for a pass.", "A lower arrangement may exist. A fragment that is no step's reactant has seldom had such a start.", "Of 161 random states and tops on covered faces, a search twice as long from another seed found one lower by over 0.1 eV for 29 (18%), by 1.12 eV at most, and only a higher one for 25. It found one for 1 of the 2 that had none.", "In 14 random cases with no spin in the narrower cells, VASP's r²SCAN+rVV10 gave the saddles' heights over their two ends within 0.008 eV of this program's on average (1.0% of their mean size), and 0.04 eV at worst."], "search": "The learned potential PET-MAD relaxed 65 starts, and then 48 changes to the lowest. Some were set aside, as a spectator broke up (6 starts); it bonded to a spectator (1 start). Another learned potential relaxed the lowest again. DFT relaxed 3 of the proposed structures.", "reaction": "H2O(g) → OH* + 0.5 H2(g)", "its_energy_eV": {"covered": {"rev-vdW-DF2": -1.64, "r²SCAN+rVV10": -1.84, "optB88-vdW": -1.71, "RPBE": -1.12, "range": "0.72 eV, 46% of their mean size (0.20 eV without RPBE)", "signs": "agree"}, "clean": {"rev-vdW-DF2": -1.81, "r²SCAN+rVV10": -1.99, "optB88-vdW": -1.86, "RPBE": -1.45}}, "rise_from_the_clean_face_eV": {"rev-vdW-DF2": 0.16, "r²SCAN+rVV10": 0.15, "optB88-vdW": 0.15, "RPBE": 0.32, "range": "0.17 eV, 87% of their mean size (0.01 eV without RPBE)", "signs": "agree"}, "in_rev-vdW-DF2": {"bonded": "O to 2 Mo", "bonded_on_the_clean_face": "O to 2 Mo", "bonds_to_the_slab_Å": {"O1–Mo(s)": [2.05, 2.17]}, "own_bonds_Å": {"O1–H2": 0.97}, "bader_charge_e": -0.6, "bader_charges_e": {"O1": -1.16, "H2": 0.56}, "work_function_eV": {"the_layer_alone": 3.45, "with_it": 3.43}, "wavenumbers_cm-1": "200 300 464 548 675 3618", "to_the_nearest_spectators_Å": ["H2–H(l) 1.84", "O1–H(l) 2.39", "O1–H(l) 2.43"], "structure_Å": "O1 0.00 0.00 1.54; H2 -0.45 0.78 1.91; Mo(s) -1.16 -1.11 0.09; Mo(s) 1.22 0.28 -0.09; H(l) -1.96 1.79 1.60; H(l) -0.90 -0.74 3.62; H(l) 0.86 -2.15 2.27"}, "notes": ["Some of the clean face's values are from a cell of another width."], "run_times": ["a search for a fragment's layers with the learned potential PET-MAD (225 atoms): 6,111 s on 16 vCPUs (AMD EPYC).", "anneals by molecular dynamics, and relaxations with a learned potential, and not DFT (169 atoms): 160 s on one shared H100.", "relaxations with a learned potential, and not DFT, 2 runs (169 to 171 atoms): 1 to 2 s each on one shared H100.", "rev-vdW-DF2 relaxation of a slab in our DFT code, 8 runs (169 to 171 atoms): 235 to 1,449 s each on 16 vCPUs (AMD EPYC, Intel Xeon).", "rev-vdW-DF2 single point on a slab in our DFT code, with a search for lower electronic states, 3 runs (169 to 171 atoms): 89 to 1,796 s each on 16 vCPUs (AMD EPYC, Intel Xeon).", "a search for a fragment's poses with the learned potential PET-MAD (101 atoms): 204 s on 16 vCPUs (Intel Xeon).", "a search for a fragment's poses among spectators with the learned potential PET-MAD (171 atoms): 1,843 s on 16 vCPUs (AMD EPYC).", "r²SCAN+rVV10 single point on a slab in our DFT code, with a search for lower electronic states, 2 runs (169 to 171 atoms): 481 to 1,123 s each on 16 vCPUs (Intel Xeon).", "optB88-vdW single point on a slab in our DFT code, with a search for lower electronic states, 2 runs (169 to 171 atoms): 103 to 107 s each on 16 vCPUs (AMD EPYC).", "RPBE single point on a slab in our DFT code, with a search for lower electronic states, 2 runs (169 to 171 atoms): 86 to 87 s each on 16 vCPUs (Intel Xeon).", "rev-vdW-DF2 force constants of an adsorbate by finite differences in our DFT code (171 atoms): 711 s on 16 vCPUs (AMD EPYC)."]}